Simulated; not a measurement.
{"formula": "ZnCrIrO6", "space_group": "P4_2nm", "property": "altermagnetism and spin splitting", "method": {"name": "r²SCAN", "program": "dft", "known_error": "Its classing of a given order agreed with a second analysis for all 137 antiferromagnets in our tests, so it is as sure as the calculated order and structure."}, "notes": ["The values leave out spin–orbit coupling.", "The remaining notes are on the crystal's structure and ground state.", "Without a U, r²SCAN can turn an insulating oxide or halide with moments into a metal.", "The magnetic orders were compared without spin–orbit coupling, which is strong on Ir, and can change which is lowest.", "r²SCAN can give a metal moments that are too large, or that the real one lacks, and can choose the wrong order."], "values": {"is_altermagnet": false, "largest_spin_moment_within_a_sphere_μB": 1.68, "best_other_order_less_best_altermagnet_meV_per_magnetic_atom": -11}, "structure": {"cell": {"a": 4.518, "c": 8.999}, "sites": [["Zn", "2a", 0, 0, 0], ["Cr", "2a", 0, 0, 0.3303], ["Ir", "2a", 0, 0, 0.6675], ["O", "4c", 0.1858, 0.1858, 0.4971], ["O", "4c", 0.2072, 0.2072, 0.822], ["O", "4c", 0.2025, 0.2025, 0.1739]], "relaxed_in": "r²SCAN", "starting_structure": "a calculated one from the Alexandria database"}, "ground_state": {"method": "r²SCAN", "program": "dft", "energy_above_hull_meV_per_atom": 135, "magnetic_order": "antiferromagnetic"}, "notes_on_the_results": {"notes": ["In the calculated order, spins are opposed in all of the Cr–Cr pairs at 4.52 Å and in half at 5.52 Å. The real crystal's pattern can be another.", "It isn't an altermagnet, since a translation takes one spin's atoms to the other's, which makes the two spins' bands the same at every k-point. Of the orders that were searched, the best altermagnet lies 11 meV per Cr higher. That compares the best order of each sort on the structure and k-points of the search's rougher runs, and so leaves out what each gains by relaxing.", "The remaining notes are on the crystal's structure and ground state.", "Spin–orbit coupling takes the ground state's density of states at the Fermi level from 0.12 to 0.20 per eV per atom."]}}